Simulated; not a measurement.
{"formula": "SbS2", "space_group": "C2/m", "property": "point defect", "of": {"defect": "Sb vacancy"}, "method": {"name": "r²SCAN+rVV10 supercell at one k-point, searched from several starting structures in PBEsol, corrected for its size, and set against HSE06's band edges", "program": "VASP 6.6.1, with our DFT code for the band edges and the permittivity, and pydefect 0.10.1 for the correction", "known_error": "This sort of defect wasn't checked systematically, but donors' levels deeper than 0.1 eV were 0.4 eV from measured ones on average, and anion vacancies' 0.6 eV, and localised holes were up to 0.8 eV too deep; formation energies were 0.5 eV off for Schottky and Frenkel pairs, nearly all in halides, and a like calculation of neutral oxygen vacancies was 0.8 eV off."}, "notes": ["Charges from +3 to −1 were calculated, in a supercell of 48 atoms whose images lie 9.6 Å apart. There, at one mean-value k-point, away from Γ, VASP relaxed 16 defect structures with PBEsol, and then, with r²SCAN+rVV10, the best at each charge that the defect held. A relaxation stops, often at its first step in the second functional, once it is predicted to gain under 4 meV more in the first or 8 meV in the second, and that gain is counted. One that runs out of steps may have up to 50 meV left. The size correction (after Kumagai and Oba) uses a static permittivity of 11 to over 200 by axis.", "The remaining notes are on the crystal's structure and ground state.", "Without spin–orbit coupling, a narrow gap in r²SCAN+rVV10 of a compound of Sb, Te, Hg or Tl can be too wide as well as too narrow."], "caution": "Some of these results are doubtful; see the notes after them.", "values": {"host_band_gap_eV": 1.35, "stable_charges": [0, -1], "further_charges_may_be_stable": true, "transition_levels": [{"charges": "0/-1", "above_valence_band_eV": 0.16, "below_conduction_band_eV": 1.19}], "formation_energy_with_fermi_level_at_valence_band_top_eV": {"0": 1.75, "-1": 1.91}, "formation_energy_with_fermi_level_in_mid_gap_eV": 1.23, "growth_for_these_energies": {"favours_the_defect": "most", "chemical_potentials_from_elements_at_0_K_eV": {"Sb": -0.8}, "in_equilibrium_with": ["the phases into which the crystal would decompose, in its place", "elemental S", "solid Sb₂S₃ from the Materials Project"]}, "unpaired_electrons": {"0": 1, "-1": 0}}, "structure": {"cell": {"a": 13.69, "b": 3.926, "c": 5.507, "beta": 109.3}, "sites": [["Sb", "4i", 0.1413, 0, 0.2554], ["S", "4i", 0.2185, 0, 0.7258], ["S", "4i", 0.4944, 0, 0.6824]], "relaxed_in": "r²SCAN+rVV10", "starting_structure": "a calculated one from the Alexandria database"}, "ground_state": {"method": "r²SCAN+rVV10", "program": "our DFT code", "energy_above_hull_meV_per_atom": 27, "magnetic_order": "none"}, "notes_on_the_results": {"notes": ["Aligned by the mean electrostatic potential, HSE06's valence-band top lies 0.25 eV below r²SCAN+rVV10's, and its conduction-band bottom 0.18 eV above r²SCAN+rVV10's, whose gap is 0.92 eV with the supercell's settings. These values leave out spin–orbit coupling, which hardly changes the ground state's gap. Unless it is said below, a deep level stays put while those edges move, so its depth changes by that edge's shift.", "At the level (0/−1) the hole is localised on a bonded pair of S that were 2.05 Å apart, though it is at the point of spreading. Its energy is taken from the orbital that it empties, in the distorted cell with that orbital filled, since r²SCAN would spread it out, and moves with the valence-band top from r²SCAN to HSE06. In our tests holes that spread this far over their neighbours came out 0.2 to 0.3 eV too deep in a cell of the usual size. So this acceptor may really be shallow. It isn't known whether the defect can turn positive, since no starting structure put a second hole into the first one's distortion.", "At a charge of −1, its 5 nearest S (at first 2.45 to 2.80 Å away) move by up to 0.1 Å outwards and 0.7 Å inwards, and two S have formed a bond of 2.08 Å. At a charge of 0 the defect has the localised hole. It is shared by two S that were already bonded, and hold 36% and 21% of its orbital. Their bond shortens from 2.05 to 1.99 Å. The first S's bond to Sb, of 2.61 Å, lengthens by 0.16 Å. Another bond of 2.73 Å, between one S and one Sb, lengthens by 0.24 Å.", "These energies put the crystal 27 meV per atom above its competing phases of other formulas, which is within the functional's error, so it is taken as level with them, which narrows the chemical potentials' range or fixes them.", "The following capture's numbers are only for information, and aren't settled, since the carrier is loosely trapped, and in GaN such a one's emission came out 0.8 eV too low. At a charge of 0 the defect can capture an electron from the conduction-band bottom, which frees 1.19 eV. The atoms then move, by 3.3 amu^½ Å in mass-weighted distance, and give 0.35 eV to phonons, so the emission peaks at 0.84 eV. Of that relaxation, 0.11 eV is the correction for the cell's size, mostly for the ions' polarisation beyond it. The motion and its forces are only those within the cell. By the forces that set off that motion, the phonons' mean energy is 32 meV, and so the Huang–Rhys factor is 11. That makes the band 0.25 eV wide at half its height in the cold, and 0.33 eV at 300 K. The two states' parabolas cross 0.51 eV up, which is the classical barrier to capture without light. Any error in HSE06's gap passes into these energies.", "At a charge of +2, r²SCAN+rVV10's own state would be stable. It is left out, since this method can't put a further hole's energy on the same footing as the trapped first one's, so the defect may well turn positive.", "These further numbers aren't settled. States at a charge of +3 and +2 aren't counted, since this method can't put a further, loosely held hole on the same footing as the trapped first one. If they are counted, then by r²SCAN+rVV10's own states, at +3, +2, +1, 0 and −1, without the trapped one, (+3/+2) lies 0.06 eV above the valence-band top, and (+2/−1) lies 0.20 eV above the valence-band top. A carrier in a wide orbital is counted from its band edge there, and moves with it from r²SCAN to HSE06. The energy of so spread a hole depends on the cell. At its one k-point, the perfect crystal's highest filled level lies 0.16 eV below the valence-band top.", "Whether the perfect crystal traps a hole as deeply isn't known.", "The remaining notes are on the crystal's structure and ground state.", "Another structure of this formula, one built by analogy with a form of BiS₂, in space group C2/m too but with its atoms arranged differently, lies 20 meV per atom below the crystal."]}, "run_times": {"this_property": ["Our DFT code, r²SCAN single point, 2 runs (6 atoms): 7 s (64 k-points) and 15 s (315 k-points) on 4 vCPUs (AMD EPYC).", "Our DFT code, r²SCAN single point with band energies, 3 runs (6 atoms, 64 k-points): from 7 s (bands at 10 k-points) to 14 s (bands at 113 k-points) on 4 vCPUs (AMD EPYC), summing to 28 s.", "Our DFT code, HSE06 single point with band energies (6 atoms, 135 k-points, bands at 8 k-points): 99 s on 16 vCPUs (AMD EPYC).", "Our DFT code, r²SCAN single point with band energies (6 atoms, 144 k-points, bands at 4 k-points): 9 s on 4 vCPUs (AMD EPYC).", "Our DFT code, r²SCAN DFPT Γ-point phonons, permittivity and Born charges with their ground state (6 atoms, 200 k-points, 968-point k-mesh for the density and further k-points of its own for the field's response): 69 s on 16 vCPUs (AMD EPYC).", "Our DFT code, r²SCAN DFPT Γ-point phonons with their ground state (6 atoms, 648 k-points): 31 s on 16 vCPUs (AMD EPYC).", "pydefect, finite-size charge corrections, 27 runs: 2 to 4 s each on 4 vCPUs (AMD EPYC), summing to 76 s.", "Its runs, timed or not, include those on the perfect crystal, and any on an element, but not those behind its hull of competing phases."]}}